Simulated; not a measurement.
{"formula": "Rb3TlTe4", "space_group": "Immm", "property": "refractive index and optical absorption", "method": {"name": "r²SCAN+rVV10 by independent particles, moved to HSE06's gap, without excitons, local fields, phonons or spin–orbit coupling", "program": "dft", "known_error": "In our tests on 54 crystals with direct gaps over 1.2 eV, it missed the refractive index measured below the gap by 3% on average, while Abbe numbers were about a quarter too high, and absorption near the edge was often only half the measured."}, "notes": ["Local fields, which are strong in a molecule or a molecular ion, would lower the index most along its bonds, and can halve the birefringence. If p, d or f levels of Tl and Te form a band edge, spin–orbit coupling mixes them, which can brighten a weak or forbidden transition, though not one that parity forbids, and can shrink the spread between polarisations.", "The onsets share the error of HSE06's gap. In our tests on 56 compounds of Tl, Pb or Bi, HSE06 without spin–orbit coupling missed the measured gap by 0.5 eV on average, and was usually too wide.", "Coordinates of k are in the reciprocal axes of the conventional cell.", "The remaining notes are on the crystal's structure and ground state.", "The ground state's two gaps alone don't show whether spin–orbit coupling has inverted the bands.", "With spin–orbit coupling a gap in r²SCAN+rVV10 is usually too narrow, unless the bands are inverted, so it needn't be nearer the real one than the gap without."], "caution": "Some of these results are doubtful; see the notes after them.", "structure": {"cell": {"a": 5.273, "b": 6.995, "c": 19.716}, "sites": [["Rb", "2a", 0, 0, 0], ["Rb", "4j", 0.5, 0, 0.2986], ["Tl", "2c", 0.5, 0.5, 0], ["Te", "8l", 0, 0.3004, 0.3758]], "relaxed_in": "r²SCAN+rVV10", "starting_structure": "a calculated one from the Alexandria database"}, "values": {"refractive_index_at_long_wavelengths": 2.56, "electronic_permittivity": 6.83, "refractive_index_at_589_nm": 3.31, "refractive_index_at_589_nm_by_polarisation": {"along a": 1.96, "along b": 5.69, "along c": 2.28}, "birefringence_at_long_wavelengths": 1.221, "birefringence_at_589_nm": 3.725, "abbe_number": null, "onset_of_direct_absorption_at_1_per_μm_eV": 0.85, "onset_above_band_gap_eV": 0.27, "onset_of_direct_absorption_at_10_per_μm_eV": 2.07, "direct_absorption_at_589_nm_per_μm": 15, "efficiency_of_an_ideal_solar_cell_0.5_μm_thick_by_direct_absorption_percent": 14.4}, "ground_state": {"method": "r²SCAN+rVV10", "program": "dft", "energy_above_hull_meV_per_atom": 93, "magnetic_order": "none"}, "notes_on_the_results": {"notes": ["Every transition is moved up by 0.37 eV, which makes the least direct gap 0.79 eV, as in HSE06. The band gap in HSE06 is 0.58 eV, and without phonons nothing is absorbed between the two.", "The transition across r²SCAN+rVV10's least direct gap, at the zone-boundary point k = (0, 0.5, 0.5), is weak: its Kane energy 2|p|²/m is 0.01 eV, as a mean over polarisations (0.03 along a, 0.00 along b and 0.00 along c). The first transition at that point whose mean Kane energy is 1 eV or more lies 2.36 eV higher.", "Some polarisation reaches 1 per μm at 0.84 eV, and at 3.02 eV all of them do, a spread of 2.18 eV. By axis, it is first reached at 3.02 eV along a, 1.70 eV along b and 0.84 eV along c.", "Up to 8 eV, the mean ε₂, smoothed by 0.1 eV, has 5 peaks, of which the lowest in energy and the most prominent are 2.8 at 1.0 eV, 8.6 at 2.2 eV, 4.9 at 3.4 eV and 7.6 at 5.0 eV.", "Light of 589 nm lies above the direct gap, so the index there is the real part of a complex one, which we haven't tested and which can change fast with the wavelength. The mean index doesn't rise from 656 nm to 486, where it is 2.87 and 2.23, so it has no Abbe number.", "The mean indices, the absorption, its onsets and the efficiency are from n and k averaged over the three principal polarisations, whose permittivities are the eigenvalues of the complex tensor. The electronic permittivity is the mean of those eigenvalues in the static limit, and so needn't be the mean index squared. At 589 nm the three polarisations have indices of 1.96, 2.28 and 5.69, and coefficients 4πk/λ of 0.35, 3.9 and 41 per μm. Where the polarisations differ much, a real film or powder can be far from their mean, depending on its grains' size and orientation.", "Sunlight (AM1.5G) offers 63.3 mA/cm² above the band gap of 0.58 eV, of which a film 500 nm thick on a mirror, with no reflection at its front, absorbs 51.0 by direct transitions. With only the radiative loss of a perfect absorber with that gap, a film's efficiency would be 14.4%.", "Spin–orbit coupling, which is left out, narrows the least direct gap by 0.21 eV, and may move the onsets by as much. A solar cell's efficiency could be far from this one.", "Spin–orbit coupling may invert these bands, which would make this spectrum's edge false.", "The remaining notes are on the crystal's structure and ground state.", "In r²SCAN+rVV10, a gap as narrow as this crystal's is often half the real one, or less."]}, "run_times": {"this_property": ["HSE06 single point with band energies, 2 runs (8 atoms, 48 k-points): 18 s (bands at 5 k-points) and 30 s (bands at 4 k-points) on 16 vCPUs (Intel Xeon).", "r²SCAN+rVV10 single point with independent-particle optics (8 atoms, 96 k-points, 48-point k-mesh for the optics, 112 bands, k·p interpolation between the k-points): 64 s on 4 vCPUs (Intel Xeon).", "r²SCAN+rVV10 single point with independent-particle optics (8 atoms, 96 k-points, 1 k-point for the optics, 13 empty bands): 37 s on 4 vCPUs (Intel Xeon).", "Together these used 20 vCPU-minutes."]}}